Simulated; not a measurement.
{"property": "capture of carriers at a defect's level", "host": "anatase TiO₂", "formula": "TiO2", "space_group": "I4_1/amd", "defect": "Co on a site of Ti", "symbol": "Co_Ti", "level": "(+1/0)", "series": ["Capture at the levels of Co_Ti in anatase TiO₂", "Capture at the (+1/0) level of Co_Ti in anatase TiO₂, alone and with a neighbouring defect", "Capture at the (+1/0) level of defects on a site of Ti in anatase TiO₂", "Capture at the (+1/0) level of Co on a cation's site, in several hosts"], "method": "Every value is calculated by DFT, and not measured, in our plane-wave PAW DFT code. Each is under its method's name: the screened hybrid HSE06; DD-r²SCAN, which is r²SCAN with a share of 1/ε∞ = 0.166 of unscreened exact exchange; the middle-range hybrid HISS; or plain r²SCAN, whose gap is too narrow. The cell has 162 sites, on r²SCAN's lattice, with one mean-value k-point and smooth cutoffs centred on 510 eV (HSE06 and HISS) and 540 eV (DD-r²SCAN and r²SCAN). Each charge's start came from a search of many sites, shapes and spins in r²SCAN and HSE06. HSE06 relaxed those starts. To find two states that a downhill path joins, one charge's structure is then given the other charge and relaxed. Each method relaxed both states at those spins, and followed each along the line through the minima, with closed shells kept unpolarised. Lower electronic states were searched for at both minima's structures, and not at the other points. The points take a looser SCF tolerance than the default, which moved a test's energy by under 0.2 meV. Where the carrier leaves its orbital on the defect, the difference of the two curves is extended as a straight line. Levels have Kumagai and Oba's correction (Phys. Rev. B 89, 195205), and count from that method's own band edges. The ions beyond the cell are added, as a second vibration that a point charge displaces, to the relaxation energies, Huang–Rhys factors, light, barriers and cross-sections. Cross-sections follow Alkauskas, Yan and Van de Walle (Phys. Rev. B 90, 075202), on each method's anharmonic curves. All take HSE06's electron–phonon coupling with the bands within 26 meV of the edge, uncorrected for the cell's charge, and a point charge's Sommerfeld factor at HSE06's harmonic mean mass. That analysis is by our own code. There is no spin–orbit coupling, dispersion term, vibrational entropy or narrowing of the gap by vibrations.", "lab_check": {"result": "This kind missed most of the marks that were set before it was compared with measurements. Only its levels passed. The figures are HSE06's, mostly for Si, Ge and GaN, and no gate oxide or silicon nitride was checked.", "levels": "Passed in HSE06 and DD-r²SCAN, and missed in the other two. 55 of 57 were found, and missed by 0.13 eV on average (10% of the gap), and by up to 0.67. DD-r²SCAN's missed by 0.13, HISS's by 0.18 and r²SCAN's by 0.28. Differences within a host missed by 0.14 eV, which is 90% of their mean size, though those over 0.2 eV had the right sign in 93% of pairs. The only three in oxides (Ga₂O₃ and ZnO) were all about 0.4 eV too shallow (34 to 71% of their depth). HSE06's gaps of GaN and AlN are 8% too narrow, and the other hybrids' 5 to 16% too wide. Oxides' gaps may be further off.", "relaxation_energies": "Missed. 20 were too large by 0.17 eV on average (53% of the measured mean), as an offset and not a factor, and the other hybrids' were larger still. In GaN about 0.07 eV of that comes from how the measured ones are defined. Changes within a host were good to 28%, and those over 0.1 eV had the right sign in 96% of pairs. Ten phonon energies were 37% too low, largely as they leave out the ions beyond the cell.", "light": "Missed. All 16 energies were too low, by 0.45 eV on average (17%; DD-r²SCAN's missed by 12% and HISS's by 11%) and by up to 1.3 in ZnO, though changes over 0.2 eV within a host all had the right sign. Ten widths in GaN were within 11% on average, but their order was unreliable.", "cross_sections": "Missed badly. 30 of 44 got a value. The 16 that release under three times their relaxation energy were off by a median factor of 10, and by up to 10⁵. The other 14 were off by a median factor of about 6,000, and by up to 10¹⁰ or more, nearly all too low, as were all 7 at attractive centres.", "barriers": "Missed. The cross-sections' own had a value for only 11, which missed by 0.02 eV on average, or as much as their size. Of the 16 classical barriers on the curves, 8 were under 0.1 eV, and the rest were 0.12 to 2.3 eV. So a high barrier or a small cross-section here doesn't show that the real capture is slow."}, "known_error": "A random sample, of 69 levels of 25 defects, was repeated in HSE06 in a cell about twice as large, at one k-point. In gaps over 2 eV the levels moved by 0.3% of the gap on average, the relaxation energies by 1.5% of their mean and the barriers by 5% of theirs. In narrower gaps those were 1.3%, 7% and 27%, the last mostly in a few cases. Cross-sections typically moved under twofold, but at worst by over 10⁵ (in Ge). By the later, fuller set of those repeats, about one in nine distances between the minima, and one in seven Huang–Rhys factors, moved by 10% or more. Searching 26 crossings in all coordinates changed their barriers by about 20% of their mean, and lowered 5 by over 0.1 eV. In a small cell, VASP's HSE06 repeated 172 sums of the two relaxation energies to 0.3% of their mean in the wider gaps, and to 0.5% in the narrower. In one more it ended in another electronic state, and was 55% higher. A barrier that rests on an extended curve is rough. Searching 47 defects again, with three times the random moves, found a state that was over 0.1 eV lower at 5 of their 154 stable charges (3%), all in oxides.", "definitions": "Q is the mass-weighted distance along the straight line from the higher charge's minimum (x = 0) to the lower's (x = 1). A charge's relaxation energy is its energy at the other's structure above its own minimum. Its phonon energy is from the cell's curvature along Q about that minimum, and its Huang–Rhys factor counts the phonons in its relaxation. A barrier on the curves is the least classical energy at which the two states meet, with the carrier at its band's edge. Tunnelling or a crossing off the line can make a real activation energy far lower, and a repulsive centre's field adds to it. Marcus's is (released − λ)²/4λ, for the mean relaxation energy λ, where the two are within twofold. A capture is inverted if it releases more than the final charge's relaxation energy. Light's energies are vertical ones, between the level and that band's edge. They're given where they lie in the gap and both charges keep the carrier on the defect, and don't show that it glows. A width is at half height, for a Gaussian. It takes one vibration along the line for all those in the cell, and so is narrower than they would give wherever soft and stiff ones both take part. A cross-section is for direct capture by many phonons alone, into one final structure, and is the coefficient over √(3kT/m), with the density-of-states mass. It leaves out capture through excited or hydrogen-like states, other vibrations, Auger capture and light, so a real one can be far larger. The carrier is taken to be in its band, though many oxides trap holes by themselves. A host's atom between the sites, with an empty site beside it, has sometimes just swung aside by about 1 Å, with its bonds whole. A small v is a vacancy.", "notes_with_values_in_HSE06_unless_they_name_another_method": ["In this host HSE06 traps a hole with no defect, about 0.51 eV from its band's edge. So a defect binds one only by as much as its level is deeper than that.", "Some of these results are doubtful; see the notes after them."], "band_gap_eV": {"HSE06": 3.68, "DD-r²SCAN": 3.97, "HISS": 4.47, "r²SCAN": 2.52}, "level_above_valence_band_eV": {"HSE06": 0.86, "DD-r²SCAN": 1.06, "HISS": 1.39, "r²SCAN": 0.46}, "distance_between_the_minima_u½Å": {"HSE06": 2.6, "DD-r²SCAN": 2.57, "HISS": 2.59, "r²SCAN": 1.77}, "longest_move_of_an_atom_Å": {"HSE06": 0.28, "DD-r²SCAN": 0.28, "HISS": 0.28, "r²SCAN": 0.15}, "part_of_each_relaxation_energy_from_ions_beyond_the_cell_eV": 0.24, "states": [{"charge": 1, "net_spin_μB": 2, "structure_in_HSE06": "One Co lies on a 6-fold site of Ti, with 6 O at 1.77 to 1.94 Å.", "relaxation_is_a_rough_one_from_an_extended_curve_in": "HSE06", "relaxation_energy_eV": {"HSE06": 1.21, "DD-r²SCAN": 0.97, "HISS": 1.45, "r²SCAN": 0.58}, "phonon_energy_meV": {"HSE06": 33, "DD-r²SCAN": 34, "HISS": 36, "r²SCAN": 33}, "Huang_Rhys_factor": {"HSE06": 32.0, "DD-r²SCAN": 24.0, "HISS": 36.0, "r²SCAN": 12.0}}, {"charge": 0, "net_spin_μB": 1, "structure_in_HSE06": "One Co lies on a 6-fold site of Ti, with 6 O at 1.77 to 1.92 Å.", "relaxation_energy_eV": {"HSE06": 1.13, "DD-r²SCAN": 1.28, "HISS": 1.43, "r²SCAN": 0.83}, "phonon_energy_meV": {"HSE06": 45, "DD-r²SCAN": 45, "HISS": 47, "r²SCAN": 44}, "Huang_Rhys_factor": {"HSE06": 22.0, "DD-r²SCAN": 25.0, "HISS": 28.0, "r²SCAN": 16.0}}], "electron_capture": {"reaction": "Co_Ti(+1) + e⁻ → Co_Ti(0)", "centre": "attractive", "energy_released_eV": {"HSE06": 2.81, "DD-r²SCAN": 2.91, "HISS": 3.07, "r²SCAN": 2.06}, "barrier_rests_on_an_extended_curve_in": "HSE06, DD-r²SCAN, HISS and r²SCAN", "Marcus's_barrier_eV": {"HSE06": 0.58, "DD-r²SCAN": 0.71, "HISS": 0.46, "r²SCAN": 0.66}, "emitted_light_eV": {"HSE06": 1.68, "DD-r²SCAN": 1.63, "HISS": 1.65, "r²SCAN": 1.23}, "its_width_at_0_K_eV": {"DD-r²SCAN": 0.52, "HISS": 0.57, "r²SCAN": 0.51}, "absorbed_light_that_frees_the_carrier_eV": {"DD-r²SCAN": 3.87}, "no_cross_section": "No usable electron–phonon coupling was obtained."}, "hole_capture": {"reaction": "Co_Ti(0) + h⁺ → Co_Ti(+1)", "centre": "neutral", "energy_released_eV": {"HSE06": 0.86, "DD-r²SCAN": 1.06, "HISS": 1.39, "r²SCAN": 0.46}, "barrier_rests_on_an_extended_curve_in": "HSE06 and DD-r²SCAN", "barrier_on_the_curves_eV": {"HSE06": 0.03, "DD-r²SCAN": 0.01, "HISS": 0.0, "r²SCAN": 0.01}, "Marcus's_barrier_eV": {"HSE06": 0.02, "DD-r²SCAN": 0.0, "HISS": 0.0, "r²SCAN": 0.02}, "emitted_light_eV": {"DD-r²SCAN": 0.1}, "absorbed_light_that_frees_the_carrier_eV": {"HSE06": 1.99, "DD-r²SCAN": 2.34, "HISS": 2.82, "r²SCAN": 1.29}, "no_cross_section": "No usable electron–phonon coupling was obtained."}, "agreement_between_methods": {"the_level_lies": {"in the gap's lower half": "HSE06, DD-r²SCAN, HISS and r²SCAN"}, "the_lower_barrier_on_the_curves_is": {"the hole's": "HSE06, DD-r²SCAN, HISS and r²SCAN"}, "the_electron's_capture_is": {"inverted": "HSE06, DD-r²SCAN, HISS and r²SCAN"}, "the_hole's_capture_is": {"not inverted": "HSE06, HISS and r²SCAN", "inverted": "DD-r²SCAN"}, "range_of_λ_among_the_hybrids_as_percent_of_its_mean": 26}, "atoms_in_HSE06": {"orbital_that_takes_the_carrier": "By Löwdin's projections at x = 0.5 and one k-point, which can make like atoms differ, it has 73% on O2 (mostly p) and 7% on Co1 (mostly d), and 1% on the half of the atoms that is furthest from the defect.", "bonds_and_near_distances_that_change_most_Å_from_+1_to_0": ["Ti1–O2 2.412 → 1.996", "Ti2–O2 2.204 → 1.940", "Ti2–O9 1.803 → 1.963", "O8–Ti1 1.850 → 1.991", "O7–Ti3 2.081 → 1.968", "O2–Co1 1.788 → 1.878"], "columns": "atom | place at x = 0, in Å from the defect's middle | move to x = 1, in Å | moments at x = 0 and 1, in μB | Bader charges likewise", "nearest_atoms": ["Co1 | 0.00 0.00 0.00 | -0.04 0.00 0.04 | 0.97 0.92 | 1.79 1.79", "O1 | 0.06 0.00 -1.77 | -0.10 0.00 0.03 | 0.11 0.11 | -1.04 -1.06", "O2 | -1.78 0.00 0.17 | -0.10 0.00 0.27 | 0.86 0.01 | -0.65 -1.12", "O3 | 1.79 0.00 0.45 | 0.00 0.00 -0.01 | 0.01 0.01 | -1.12 -1.12", "O4 | -0.04 -1.88 -0.30 | 0.00 0.00 0.01 | -0.01 -0.03 | -1.12 -1.13", "O5 | -0.04 1.88 -0.30 | 0.00 0.01 0.01 | -0.01 -0.03 | -1.12 -1.13", "O6 | -0.10 0.00 1.94 | 0.06 0.00 0.02 | -0.01 -0.01 | -1.14 -1.13", "Ti1 | -1.91 0.01 2.57 | 0.01 0.00 -0.15 | 0.01 0.00 | 2.42 2.45", "Ti2 | -3.98 0.00 0.02 | 0.20 0.00 0.02 | 0.00 0.01 | 2.42 2.45", "O7 | -3.72 0.01 1.94 | -0.06 0.00 0.07 | 0.00 0.00 | -1.23 -1.23", "O8 | -1.91 0.00 4.42 | 0.01 0.00 -0.01 | 0.00 0.00 | -1.20 -1.23", "O9 | -5.73 0.00 0.47 | 0.04 0.00 0.02 | 0.00 0.00 | -1.20 -1.22", "Ti3 | -5.72 0.01 2.49 | 0.03 0.00 -0.04 | 0.00 0.00 | 2.45 2.45"]}, "curves_in_HSE06": {"columns": "x | Q in u½Å | the cell's energy in eV above its own minimum, of Co_Ti(+1) | of Co_Ti(0). Brackets mark a point that the curve leaves out, as one charge's electrons are changing their state there or before it, and a dash one that wasn't obtained.", "points": ["-1.57 | -4.09 | 2.639 | (4.654)", "-1.20 | -3.13 | 1.436 | (3.227)", "-0.82 | -2.13 | 0.621 | (2.144)", "-0.39 | -1.03 | 0.138 | (1.337)", "0.00 | 0.00 | 0.000 | (0.885)", "0.25 | 0.65 | 0.056 | 0.642", "0.50 | 1.30 | 0.228 | 0.319", "0.75 | 1.95 | 0.525 | 0.089", "1.00 | 2.60 | (0.905) | 0.000", "1.32 | 3.44 | (1.108) | 0.197", "1.55 | 4.02 | – | 0.641", "1.77 | 4.61 | – | 1.445", "1.99 | 5.17 | – | 2.654"]}, "host_crystal": {"primitive_cell_Å": ["-3.7775 0.0000 0.0000", "0.0000 -3.7775 0.0000", "1.8888 1.8888 4.7904"], "supercell_matrix": [[2, -1, 2], [1, -2, -2], [4, 1, 1]], "nearest_image_Å": 12.8, "means_over_directions_in_r²SCAN": {"optical_permittivity": 6.02, "static_permittivity": 47.8, "mean_longitudinal_optical_phonon_meV": 100}, "masses_of_one_band_and_valley_in_HSE06": {"electron": {"density_of_states": 0.86, "harmonic_mean": 0.61}, "hole": {"density_of_states": 1.5, "harmonic_mean": 1.4}}}, "notes_on_the_results": {"notes_with_values_in_HSE06_unless_they_name_another_method": ["The search for starts, in HSE06 or r²SCAN, met a state well under its own lowest Co_Ti(+1), at this charge or another, in which the host had rearranged further or another defect had formed. That state wasn't taken as a start.", "The search for starts, in HSE06 or r²SCAN, met a state well under its own lowest Co_Ti(0), at this charge or another, in which the host had rearranged further or another defect had formed. That state wasn't taken as a start.", "At the other charge's structure Co_Ti(0) has a lower electronic state than the one whose values are given: by 0.19 eV in DD-r²SCAN (net spin 1 μB) and 0.53 eV in HISS (net spin 1 μB).", "In HSE06 and DD-r²SCAN the carrier changes its orbital on the defect between the minima. The curves keep to one orbital, so barriers beyond that change are less sure.", "With no defect, this host traps two holes in HSE06 as an O–O bond, and this level is little deeper than that, if at all. "]}, "run_times": ["HSE06 relaxation and search for lower electronic states in our DFT code, 3 runs (162 atoms): 46 to 70 s each on one H100.", "HSE06 in our DFT code: both charges' relaxations, the points of both curves, and the searches for lower electronic states (162 atoms): 530 s on one H100.", "HSE06 relaxation of the perfect supercell, and band edges in the primitive cell, in our DFT code (162 atoms): 15 s on one H100.", "HSE06 electron–phonon couplings with the band edges in our DFT code (162 atoms): 152 s on one H100.", "DD-r²SCAN in our DFT code: both charges' relaxations, the points of both curves, and the searches for lower electronic states (162 atoms): 715 s on one H100.", "DD-r²SCAN relaxation of the perfect supercell, and band edges in the primitive cell, in our DFT code (162 atoms): 18 s on one H100.", "HISS in our DFT code: both charges' relaxations, the points of both curves, and the searches for lower electronic states (162 atoms): 479 s on one H100.", "HISS relaxation of the perfect supercell, and band edges in the primitive cell, in our DFT code (162 atoms): 43 s on one H100.", "r²SCAN in our DFT code: both charges' relaxations, the points of both curves, and the searches for lower electronic states (162 atoms): 1,631 s on 32 vCPUs (AMD EPYC 9755).", "r²SCAN relaxation of the perfect supercell, and band edges in the primitive cell, in our DFT code (162 atoms): 27 s on 32 vCPUs (AMD EPYC 9755)."]}